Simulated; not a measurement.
{"formula": "AgIn4GaSe8", "space_group": "P-42m", "property": "band gap under pressure", "method": {"name": "r²SCAN+rVV10, from cells of slightly less and more volume with the shape and atoms relaxed, at 0 K", "program": "dft", "known_error": "In our tests of r²SCAN on nine mostly stiff crystals without moments, the gap's dE/d ln V was on average 1.0 eV from the measured one and its dE/dP 7 meV per GPa, though a soft crystal's error per GPa can be many times that."}, "notes": ["The remaining notes are on the crystal's structure and ground state.", "r²SCAN+rVV10 puts Cu's and Ag's filled d levels too high, so such a compound's gap is typically 0.6 to 1.1 eV too narrow, and can close."], "caution": "Some of these results are doubtful; see the notes after them.", "structure": {"cell": {"a": 5.795, "c": 11.533}, "sites": [["Ag", "1a", 0, 0, 0], ["In", "4m", 0, 0.5, 0.2522], ["Ga", "1b", 0.5, 0.5, 0.5], ["Se", "4n", 0.2401, 0.2401, 0.3986], ["Se", "4n", 0.2731, 0.2731, 0.8795]], "relaxed_in": "r²SCAN+rVV10", "starting_structure": "a calculated one, made by putting other elements into a structure from the Materials Project or the Crystallography Open Database and relaxing it with the learned potential PET-OMat"}, "values": {"gap_slope_with_pressure_meV_per_GPa": 33.7, "gap_slope_with_log_volume_eV": -1.13, "least_direct_gap_slope_with_log_volume_eV": -0.57, "hydrostatic_bulk_modulus_GPa": 33.6}, "ground_state": {"method": "r²SCAN+rVV10", "program": "dft", "energy_above_hull_meV_per_atom": 11, "band_gap_eV": 0.74, "magnetic_order": "none"}, "notes_on_the_results": {"notes": ["With 2% less and more volume (steps of 0.02 in ln V), and the shape and atoms relaxed, the pressure changes by +0.71 and −0.63 GPa, which is a bulk modulus of 33.6 GPa. Each 1% of volume changes a by 0.25% and c by 0.49%.", "The r²SCAN+rVV10 gap changes by +24 meV when squeezed and by −21 meV when stretched, so dE/d ln V is −1.13 eV and dE/dP is 33.7 meV per GPa.", "The least direct gap changes by +12 meV when squeezed and by −11 meV when stretched, so its dE/d ln V is −0.57 eV and its dE/dP is 17.0 meV per GPa.", "A slope of under 1 eV in the volume is within the method's error, so even its sign is unsure."]}, "run_times": {"this_property": ["r²SCAN+rVV10 relaxation in a fixed cell, 5 runs (14 atoms, 100 k-points): from 13 s (1 step) to 25 s (5 steps) on 16 vCPUs (AMD EPYC), summing to 1.7 min.", "r²SCAN+rVV10 single point with band energies, 3 runs (14 atoms, 64 k-points, bands at 47 k-points): 16 to 19 s each on 16 vCPUs (AMD EPYC), summing to 53 s.", "Together these used 41 vCPU-minutes."]}}